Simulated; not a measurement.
{"formula": "Pb2VO2(SeO3)2Cl", "space_group": "P2_1", "property": "the gap and the moments in a hybrid functional", "method": {"name": "a hybrid functional, starting from the crystal as relaxed in r²SCAN", "program": "dft", "settings": {"hybrid": "r2SCAN0"}, "run_in": "r²SCAN0", "as_run": ["The DFT code calculated the crystal as relaxed in r²SCAN, with no atom moved, in r²SCAN0, which has 25% exact exchange at every range, with the rest of exchange and correlation from r²SCAN."], "in_general": "Bands and any moments are made self-consistent in the hybrid from the ground state's magnetic order, with atoms held and without spin–orbit coupling. The less a crystal screens, the more exact exchange it needs. In our tests against 125 nonmagnetic solids' measured gaps, HSE06 was mostly nearer where PBE0 gave under 5 eV, which averaged 0.5 too wide. PBE0 was nearer above. Beyond 6.5 eV both fell short. The DFT code gives the levels and the moments, and our own scripts find the band edges among them.", "caveats": ["Spin–orbit coupling, which is left out, may narrow this gap. In our tests on 186 insulators with lead, pooled over methods from PBE and r²SCAN to hybrids and G₀W₀, it took 0.3 eV off the gap in the median, and up to 1.4."]}, "notes": ["The DFT code calculated the crystal as relaxed in r²SCAN, with no atom moved, in r²SCAN0, which has 25% exact exchange at every range, with the rest of exchange and correlation from r²SCAN."], "values": {"band_gap_by_r²SCAN0_in_eV": 3.37}, "structure": {"cell": {"a": 8.404, "b": 5.297, "c": 10.774, "beta": 112.11}, "sites": [["Pb", "2a", 0.1771, 0, 0.1862], ["Pb", "2a", 0.2982, 0.4585, 0.5028], ["V", "2a", 0.3517, 0.4724, 0.94], ["Se", "2a", 0.1265, 0.963, 0.8052], ["Se", "2a", 0.4897, 0.4534, 0.2737], ["Cl", "2a", 0.1212, 0.9408, 0.4424], ["O", "2a", 0.0864, 0.4136, 0.2555], ["O", "2a", 0.1352, 0.2333, 0.8939], ["O", "2a", 0.1843, 0.7366, 0.934], ["O", "2a", 0.3268, 0.3848, 0.127], ["O", "2a", 0.3341, 0.5108, 0.7862], ["O", "2a", 0.4188, 0.709, 0.334], ["O", "2a", 0.4409, 0.2278, 0.3698], ["O", "2a", 0.4734, 0.1547, 0.969]], "relaxed_in": "r²SCAN", "starting_structure": "a measured one from the Crystallography Open Database"}, "notes_on_the_results": {"notes": ["Band gap (r²SCAN0): 3.37 eV, indirect, from a point near k = (0, 0.36, 0.5) to Γ. The least direct gap is 3.51 eV, at the zone-boundary point k = (0, 0, 0.5). Spin–orbit coupling, which is left out, may narrow this gap. In our tests on 186 insulators with lead, pooled over methods from PBE and r²SCAN to hybrids and G₀W₀, it took 0.3 eV off the gap in the median, and up to 1.4. r²SCAN's own gap is 1.60 eV, and its least direct gap is 1.69 eV. Here k is in the reciprocal axes of the conventional cell."]}, "run_times": {"this_calculation": ["r²SCAN0 single point with band energies (28 atoms, 30 k-points, bands at 7 k-points): 79 s on 16 vCPUs (AMD EPYC)."]}}